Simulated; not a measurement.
{"formula": "BaMnS3", "space_group": "P6_3/mmc", "property": "electronic permittivity and Born charges", "method": {"name": "HSE06 perturbation theory, with the ions held, on the structure from r²SCAN, in its magnetic order and averaged over that order's domains", "program": "dft", "known_error": "In our tests of HSE06 on 15 magnetic insulators, beside four in which it gave no value or didn't finish, the electronic permittivity was typically 6% from the measured one, and no crystal's mean error was much over 10%, except in two compounds of Eu, whose values were 20 and 51% too high."}, "notes": ["The indices and the reflectance, at normal incidence, hold well below the gap and above the vibrations, and the polarisability is by Clausius and Mossotti's relation. A single permittivity is a mean over directions, and the single index and the reflectance follow from the mean electronic permittivity. The principal indices are listed lowest first, and the birefringence is their spread.", "Tensors have x along a and y in the plane of a and b, and a Born tensor is that of the atom at its site's listed position, with a row for each direction of the field.", "The structure's stability wasn't tested in HSE06.", "The remaining notes are on the crystal's structure and ground state.", "r²SCAN can choose the wrong magnetic order, or give one to a crystal that really has none."], "caution": "Some of these results are doubtful; see the notes after them.", "structure": {"cell": {"a": 6.7, "c": 5.747}, "sites": [["Ba", "2c", "1/3", "2/3", 0.25], ["Mn", "2a", 0, 0, 0], ["S", "6h", 0.8404, 0.6808, 0.25]], "relaxed_in": "r²SCAN", "starting_structure": "a calculated one, made by putting other elements into a structure from the Materials Project or the Crystallography Open Database and relaxing it with the learned potential PET-OMat"}, "values": {"electronic_permittivity": 8.76, "refractive_index": 2.96, "principal_refractive_indices": [2.666, 2.666, 3.474], "birefringence": 0.808, "reflectance_below_the_gap": 0.245, "electronic_polarisability_Å3_per_formula_unit": 19.2, "electronic_permittivity_tensor": [[7.11, 0, 0], [0, 7.11, 0], [0, 0, 12.1]], "born_charges_e": [{"site": "Ba", "mean": 3.46, "tensor": [[3.5, 0, 0], [0, 3.5, 0], [0, 0, 3.39]]}, {"site": "Mn", "mean": 2.63, "tensor": [[1.09, 0, 0], [0, 1.09, 0], [0, 0, 5.72]]}, {"site": "S", "mean": -2.03, "tensor": [[-0.67, 0, 0], [0, -2.38, 0], [0, 0, -3.04]]}]}, "ground_state": {"method": "r²SCAN", "program": "dft", "energy_above_hull_meV_per_atom": 5, "magnetic_order": "antiferromagnetic"}, "notes_on_the_results": {"notes": ["Those differ slightly, which adds to the error of any difference between the runs, and can by itself fail a check.", "The field's first k-mesh was too coarse, so HSE06's response is from a finer one.", "Where the gap without exact exchange is narrow or closed, as it is here, HSE06's electronic permittivity can be far off.", "The remaining notes are on the crystal's structure and ground state.", "The crystal lies 5 meV per atom above another structure of this formula, one from OQMD in space group Pnma.", "Calculated moments can open a gap as narrow as this crystal's in one that is really a metal, as r²SCAN's do in TaSe₂, though a real gap may also be wider."]}, "run_times": {"this_property": ["HSE06 single point (20 atoms, 16 k-points, spin-polarised): 46 s on 16 vCPUs (Intel Xeon).", "HSE06 DFPT permittivity and Born charges with their ground state (20 atoms, 16 k-points, spin-polarised): 24 min on 32 vCPUs (AMD EPYC).", "PBEsol+U single point, 12 runs (20 atoms, spin-polarised): from 7 s (18 k-points, light settings) to 18 s (24 k-points) on 4 vCPUs, summing to 2.2 min.", "PBEsol+U single point, 2 runs (20 atoms, spin-polarised): 11 s (100 k-points) and 19 s (180 k-points) on 16 vCPUs (Intel Xeon).", "PBEsol+U search for the lowest filling of the orbitals, 2 runs (20 atoms, 8 k-points, spin-polarised, light settings): 9 to 11 s each on 4 vCPUs.", "PBEsol+U single point with band energies, 3 runs (20 atoms, 180 k-points, spin-polarised): from 20 s (bands at 22 k-points) to 36 s (bands at 112 k-points) on 16 vCPUs, summing to 83 s.", "HSE06 DFPT permittivity and Born charges with their ground state (20 atoms, 72 k-points, further k-points of its own for the field's response, spin-polarised): 23 min on 32 vCPUs (Intel Xeon).", "Together these used 26 vCPU-hours."]}}